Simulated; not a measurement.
{"formula": "SrEu2SbI3", "space_group": "P4/mmm", "property": "band gap", "method": {"name": "HSE06, without phonons or spin–orbit coupling", "program": "our DFT code", "known_error": "In our tests on three rock-salt chalcogenides of divalent europium, HSE06's gap was 1 to 1.5 eV narrower than the measured one, and we have no test on its other compounds."}, "notes": ["With divalent europium this gap depends on the code: VASP's is usually about 0.3 eV narrower than our DFT code's.", "Spin–orbit coupling, which is left out, may narrow this gap.", "In our tests on 207 iodides, it took 0.2 eV off the gap in the median, and up to 0.5.", "HSE06 with spin–orbit coupling isn't set up here for magnets.", "The remaining notes are on the crystal's structure and ground state.", "r²SCAN can make the volume of a compound of divalent Eu 5% too small."], "caution": "The crystal's structure or ground state is in some doubt; see the notes after the results.", "values": {"band_gap_eV": 1.08, "gap_type": "direct", "valence_top_at": "Γ", "conduction_bottom_at": "Γ", "least_direct_gap_eV": 1.08, "band_gap_with_spin_orbit_eV": null}, "structure": {"cell": {"a": 6.545, "c": 6.572}, "sites": [["Sr", "1a", 0, 0, 0], ["Eu", "2e", 0, 0.5, 0.5], ["Sb", "1b", 0, 0, 0.5], ["I", "1d", 0.5, 0.5, 0.5], ["I", "2f", 0, 0.5, 0]], "relaxed_in": "r²SCAN+rVV10", "starting_structure": "a calculated one from the Open Quantum Materials Database"}, "ground_state": {"method": "r²SCAN+rVV10", "program": "our DFT code", "energy_above_hull_meV_per_atom": 18, "band_gap_eV": 0.0, "band_gap_with_spin_orbit_eV": 0.0, "magnetic_order": "ferromagnetic", "kind_of_order_is_decided_in_this_method": false}, "notes_on_the_results": {"notes": ["Both edges belong to the majority spin.", "The structure was relaxed as a metal's, since r²SCAN+rVV10 leaves it no gap.", "The remaining notes are on the crystal's structure and ground state.", "The magnetic order is undecided, since the lowest states are too close to rank with confidence.", "The gap depends on the order: in r²SCAN+rVV10 and on the same k-points, another state, with opposed spins and no net moment, has a gap of 0.36 eV.", "r²SCAN puts europium's filled 4f states too high, which often closes a gap, and then makes its magnetic order unreliable. In that functional the crystal's electrons nearly fill whole bands, so the real one may well be a semiconductor.", "Spin–orbit coupling takes the ground state's density of states at the Fermi level from 0.01 to 0.11 per eV per atom.", "r²SCAN+rVV10 can choose the wrong magnetic order in a metal."]}, "run_times": {"this_property": ["Our DFT code, HSE06 single point with band energies (7 atoms, 54 k-points, bands at 4 k-points, spin-polarised): 56 s on 16 vCPUs (Intel Xeon)."]}}